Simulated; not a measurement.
{"formula": "Ba3Ga2O6", "space_group": "I4/mmm", "property": "large polarons", "method": {"name": "r²SCAN, by Fröhlich's model and Feynman's solution of it, from the band masses, the Born charges and the vibrations at Γ", "program": "dft", "known_error": "In our tests on six simple semiconductors and halides, the electrons' coupling lay within 20% of the value that follows from measurements in five (listed by Devreese, arXiv:cond-mat/0004497) and was half of it in CuCl (whose measured phonon we took from memory), and holes, edges of d or f bands and compounds of Pb, Bi or Po weren't tested."}, "notes": ["Masses are in electron masses, at the polar phonons' energy from each band edge, and α is the Fröhlich coupling. The model leaves out short-range forces, which can trap a carrier whatever its α.", "Here k is in the reciprocal vectors of the cell that is given.", "The remaining notes are on the crystal's structure and ground state.", "The gap in r²SCAN is typically 20 to 30% too narrow, by our tests."], "caution": "Some of these results are doubtful; see the notes after them.", "structure": {"cell": {"a": 3.962, "c": 21.65}, "sites": [["Ba", "2a", 0, 0, 0], ["Ba", "4e", 0, 0, 0.182], ["Ga", "4e", 0, 0, 0.3947], ["O", "4e", 0, 0, 0.3084], ["O", "8g", 0, 0.5, 0.0873]], "relaxed_in": "r²SCAN", "starting_structure": "a calculated one from the Open Quantum Materials Database"}, "values": {"electron_frohlich_coupling": 1.86, "electron_polaron_binding_meV": 108, "electron_polaron_mass_m_e": 0.61, "hole_frohlich_coupling": null, "hole_polaron_binding_meV": null, "hole_polaron_mass_m_e": null, "mean_longitudinal_polar_phonon_meV": 57}, "ground_state": {"method": "r²SCAN", "program": "dft", "energy_above_hull_meV_per_atom": 80, "magnetic_order": "none"}, "notes_on_the_results": {"notes": ["ε∞ is 4.22 and ε₀ is 18.3, and 1/ε∞ − 1/ε₀, as a mean over directions, is 0.182. The longitudinal polar modes that screen most lie between 41 and 76 meV.", "Electrons, at Γ: the conductivity mass is 0.42, and α uses ⟨√m⟩² = 0.42. Summed over the polar modes, α is 1.86, and with a mean phonon of 57 meV the length √(ħ/2mω) is 12.6 Å. The polaron is bound by 108 meV, and its mass is 0.61. By direction and band, the masses run from about 0.31 to 1.0 or more, so one mass stands for them only roughly.", "Holes, at the zone-boundary point k = (0.5, 0.5, 0.5): by our interpolation, one of their bands is flat, or curves the other way, in some direction, so no mass is given, and the model isn't applied.", "Each band within 0.12 eV of an edge is calculated out to 0.4 Å⁻¹ from it, and interpolated smoothly between the calculated directions. The conductivity mass is from the carriers' mean squared speed in those bands, by Boltzmann's weights. Their kT is set to two fifths of the phonons' energy, so that a parabolic band's current would be carried at that energy.", "For the coupling and the range of masses, a band is taken as a parabola in each direction, which understates α and the polaron's mass where it flattens further out. Where it doesn't reach the phonons' energy, the parabola is fitted where it comes nearest to that, and is rough. In the coupling, a split-off band counts by its Boltzmann factor at 300 K, or is left out if it's over 0.04 eV away and flat in some direction. A polaron's mass is the conductivity mass times the factor that Feynman's whole solution gives for the ellipsoid that best fits its band.", "With so narrow a calculated gap, ε∞ and a light band's mass can be far off, and the polarons' values with them."]}, "run_times": {"this_property": ["r²SCAN DFPT Γ-point phonons, permittivity and Born charges with their ground state (11 atoms, 100 k-points, further k-points of its own for the field's response): 22 s on 16 vCPUs (AMD EPYC).", "r²SCAN single point with band energies, 2 runs (11 atoms, 64 k-points, bands at 49 k-points): 7 to 8 s each on 4 vCPUs (AMD EPYC).", "r²SCAN single point with band energies (11 atoms, 64 k-points, bands at 169 k-points): 21 s on 4 vCPUs (Intel Xeon).", "Together these used 8.3 vCPU-minutes."]}}